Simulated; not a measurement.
{"formula": "Ni3AuAs8", "space_group": "R-3", "property": "Mössbauer parameters", "of": {"nucleus": "197Au"}, "method": {"name": "r²SCAN", "program": "dft", "known_error": "Those of linear gold(I) were 11 to 38% too small, and those of square-planar gold(III) up to 1.9 mm/s off, most of all where the measured one is near zero."}, "notes": ["Spin–orbit coupling is left out, which can move the gradients at and beside Au. In our tests it moved some heavy elements' by next to nothing, and Bi's in Bi₂Se₃ by over half.", "The line was fitted to shifts from −1.47 to +2.45 mm/s, so one outside that range may be further off."], "structure": {"cell": {"a": 8.307, "c": 10.123}, "sites": [["Ni", "9d", 0.5, 0, 0.5], ["Au", "3b", 0, 0, 0.5], ["As", "6c", 0, 0, 0.1218], ["As", "18f", 0.005, 0.2663, 0.367]], "relaxed_in": "r²SCAN", "starting_structure": "a calculated one, made by putting other elements into a structure from the Materials Project or the Crystallography Open Database and relaxing it with the learned potential PET-OMat"}, "values": {"sites": {"Au": {"isomer_shift_mm_per_s": null, "quadrupole_splitting_mm_per_s": -0.08, "Vzz_1e21_V_per_m2": -0.71, "asymmetry": 0, "Vzz_axis": "along c"}}}, "ground_state": {"method": "r²SCAN", "program": "dft", "energy_above_hull_meV_per_atom": 20, "magnetic_order": "none"}, "notes_on_the_results": {"notes": ["The parameters are for atoms at rest. Velocities are for the γ ray of 77.3 keV. The splitting has the sign of eQVzz, for the ground level's tabulated quadrupole moment Q of +547 mb (Stone, IAEA, INDC(NDS)-0833, 2021).", "At Au the isomer shift comes out as +3.40 mm/s.", "At Au, a coarser mesh of k-points changes the quadrupole splitting by 0.01 mm/s.", "By Löwdin's projections in the DFT code, Au's d orbitals hold 9.39 electrons, and dxy + dx²−y² − (dxz + dyz)/2 − dz² is −0.05, with z along the axis of Vzz. These counts move charge from anions to cations, so they compare only between sites with like neighbours, and to about 0.03 electron. A positive imbalance makes Vzz more positive, but uneven p orbitals, which aren't counted, often outweigh it.", "The isomer shift is against a source in Pt, from the density at the nucleus by a straight line that is fitted to the measured shifts of 12 sites. It misses those by nearly a fifth of their range, so the shift isn't given as a value."]}, "run_times": {"this_property": ["r²SCAN single point with electric field gradients (12 atoms, 1,024 k-points): 1.9 min on 4 vCPUs (Intel Xeon).", "r²SCAN single point with electric field gradients on a coarser k-mesh as a check (12 atoms, 432 k-points): 34 s on 4 vCPUs (Intel Xeon).", "r²SCAN single point (12 atoms, 432 k-points): 17 s on 16 vCPUs (AMD EPYC).", "Together these used 14 vCPU-minutes."]}}